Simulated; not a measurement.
{"formula": "Sc2Sn5", "space_group": "Pmmn", "property": "plasma frequency and Fermi velocity", "method": {"name": "r²SCAN", "program": "The DFT code and BoltzTraP2 26.3.1", "known_error": "In our tests on 28 metals, its plasma frequencies missed the measured ones by 13% in the median and were mostly too high, most of all in the magnets Fe and FeSn, at 1.7 and 2.6 times the measured."}, "notes": ["BoltzTraP2 interpolated the bands from 1924 irreducible k-points. The sums over the Fermi surface are at 300 K, without spin–orbit coupling. The plasma frequency is Drude's, unscreened. All electrons are taken to have one mean free path λ, which isn't calculated. Correlations that make electrons heavier are left out.", "The remaining notes are on the crystal's structure and ground state.", "r²SCAN puts grey tin, the reference for Sn, about 0.1 eV per atom too far below white tin, the metal (against the real difference in Mehl et al., arXiv:2010.07168). So a metal's formation energy can be about 0.1 eV too high for each Sn atom, as our fit to measured intermetallics also finds, with a wide scatter. That changes its energy above the hull only where elemental Sn is a competing phase."], "structure": {"origin_choice": 2, "cell": {"a": 4.273, "b": 4.274, "c": 18.534}, "sites": [["Sc", "2a", 0.25, 0.25, 0.1279], ["Sc", "2b", 0.25, 0.75, 0.2988], ["Sn", "2a", 0.25, 0.25, 0.4211], ["Sn", "2a", 0.25, 0.25, 0.5794], ["Sn", "2a", 0.25, 0.25, 0.8447], ["Sn", "2b", 0.25, 0.75, 0.7356], ["Sn", "2b", 0.25, 0.75, 0.9994]], "relaxed_in": "r²SCAN", "starting_structure": "a calculated one from the Open Quantum Materials Database"}, "values": {"plasma_frequency_eV": 4.35, "rms_fermi_velocity_1e5_m_per_s": 6.66, "resistivity_times_mean_free_path_1e-16_ohm_m2": 18.6, "lowest_plasma_frequency_eV": 2.73, "highest_plasma_frequency_eV": 5.13, "resistivity_times_mean_free_path_along_best_axis_1e-16_ohm_m2": 13.6, "resistivity_times_mean_free_path_along_worst_axis_1e-16_ohm_m2": 41.1}, "ground_state": {"method": "r²SCAN", "program": "dft", "energy_above_hull_meV_per_atom": 14, "magnetic_order": "none"}, "notes_on_the_results": {"notes": ["The plasma frequency is 5.13 eV along b, 4.79 along a and 2.73 along c, with a root mean square of 4.35. On their own k-mesh, these sums have 0.39 states per eV and atom at the Fermi level.", "The resistivity times λ is 13.6 × 10⁻¹⁶ Ω m² along b, 15.8 along a and 41.1 along c, with a harmonic mean of 18.6."]}, "run_times": {"this_property": ["r²SCAN single point with band energies, 10 runs (14 atoms, 160 k-points): from 12 s (bands at 55 k-points) to 51 s (bands at 962 k-points) on 16 vCPUs (AMD EPYC), summing to 5.2 min.", "BoltzTraP2, band interpolation and Boltzmann transport, 5 runs (14 atoms): from 4 s (8 bands, 55 irreducible k-points) to 20 s (8 bands, 1,924 irreducible k-points) on 4 vCPUs (Intel Xeon), summing to 41 s.", "Together these used 87 vCPU-minutes."]}}